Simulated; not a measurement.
{"material": "amorphous La₉₀Zr₁₀ oxynitride with 39% N", "nominal_atomic_percent": {"La": 39.18, "N": 22.02, "O": 34.44, "Zr": 4.35}, "how_its_cells_were_made": "The learned potential PET-MAD-S 1.6 cooled 6 melts of about 101 atoms (starting temperature 3800 to 4100 K) at 83 to 270 K/ps, with its pressure corrected to DFT's, to 45% of their starting temperature, and then to 300 K in a few ps. VASP, in r²SCAN+rVV10 without spin, then relaxed each glass's atoms and volume at 0 K. Springs kept the hot anions from pairing. So fast a quench leaves more disorder than a real glass has, and the composition may really crystallise or unmix.", "cell": "Number 1 of 6. One cell's values scatter about the glass's.", "atoms_in_the_cell": {"La": 40, "N": 22, "O": 35, "Zr": 4}, "structure": {"method": "A learned potential's quench, last relaxed in r²SCAN+rVV10 by our DFT code.", "cubic_cell_side_angstrom": 12.374, "positions_angstrom": {"La": [[7.78, 5.09, 10.82], [8.95, 8.6, 10.79], [10.75, 5.4, 0.81], [1.19, 7.8, 0.98], [4.39, 1.82, 2.59], [1.02, 8.14, 4.45], [3.93, 8.27, 10.52], [10.37, 6.06, 8.4], [6.81, 10.93, 0.38], [3.97, 8.23, 6.75], [1.82, 10.86, 8.12], [3.95, 5.05, 0.94], [9.85, 8.69, 2.39], [4.03, 1.36, 10.79], [5.36, 1.89, 7.27], [9.19, 2.85, 6.83], [10.32, 11.55, 9.28], [1.3, 2.42, 0.73], [10.77, 2.87, 10.34], [7.47, 1.22, 9.91], [4.55, 4.58, 9.69], [1.46, 11.41, 11.87], [6.85, 8.61, 4.33], [1.27, 4.79, 3.68], [2.21, 1.54, 5.0], [1.12, 5.3, 10.77], [1.29, 2.41, 8.33], [6.98, 4.93, 3.49], [10.78, 9.15, 6.43], [10.48, 2.23, 3.28], [1.21, 6.15, 7.24], [6.25, 10.57, 8.31], [8.63, 11.8, 3.89], [10.27, 5.78, 4.5], [4.01, 10.41, 2.55], [7.46, 2.4, 0.66], [7.06, 6.33, 7.24], [3.98, 4.52, 6.2], [0.44, 11.48, 3.08], [10.25, 11.92, 0.45]], "N": [[11.5, 10.53, 11.14], [3.64, 2.83, 8.54], [10.7, 8.52, 8.89], [5.62, 6.59, 2.28], [5.49, 9.11, 12.26], [11.92, 7.12, 11.54], [2.74, 6.3, 5.31], [2.64, 3.26, 2.49], [2.51, 6.44, 2.41], [1.41, 0.52, 6.86], [11.87, 6.94, 5.89], [4.11, 8.86, 4.21], [11.61, 11.06, 7.46], [4.22, 9.72, 8.6], [11.06, 1.56, 8.02], [8.36, 6.91, 0.05], [11.48, 4.21, 2.86], [0.04, 4.66, 8.79], [11.72, 7.42, 2.57], [12.22, 3.91, 11.99], [9.03, 5.56, 6.57], [5.89, 3.47, 1.94]], "O": [[9.15, 3.92, 9.17], [3.08, 0.67, 0.46], [5.59, 6.1, 11.55], [9.19, 3.8, 12.19], [5.44, 0.32, 9.04], [8.92, 3.58, 4.32], [1.76, 9.42, 10.43], [6.29, 3.11, 10.69], [8.12, 6.86, 9.31], [1.82, 10.03, 1.6], [10.46, 11.1, 2.65], [4.55, 2.38, 5.05], [5.99, 4.27, 7.68], [1.74, 3.67, 6.1], [6.44, 8.76, 6.62], [5.62, 6.1, 5.11], [2.91, 12.16, 3.52], [7.62, 1.37, 7.59], [8.92, 9.66, 4.69], [7.94, 10.79, 9.95], [0.02, 0.36, 0.97], [8.87, 9.95, 0.49], [8.69, 0.87, 1.93], [1.73, 8.8, 6.92], [2.76, 6.69, 11.81], [3.02, 3.57, 11.54], [12.2, 10.01, 4.71], [9.57, 0.89, 10.95], [8.46, 6.97, 3.5], [9.83, 0.87, 5.34], [1.92, 0.4, 10.04], [6.21, 0.65, 12.03], [0.01, 1.1, 4.3], [6.54, 10.66, 2.87], [3.67, 6.37, 8.38]], "Zr": [[11.69, 0.41, 6.43], [4.05, 6.91, 3.7], [12.16, 8.75, 10.32], [6.4, 7.35, 0.55]]}}, "density": {"method": "The volume that VASP's r²SCAN+rVV10 gave after the learned potential's quench.", "known_error": "It was 4% from the measured density (root mean square) in 45 oxide glasses and dense films.", "g_per_cm3": 5.95}, "thermal_conductivity": {"method": "Calculated by the harmonic theory of Allen and Feldman, in r²SCAN+rVV10 without spin, by our plane-wave PAW DFT code. That relaxed the cell's atoms again at its volume, to 0.003 eV/Å, and found its force constants by perturbation theory, at 500 eV and Γ. They were interpolated to 4×4×4 wavevectors, with the long-ranged forces of the Born charges. A mode's diffusivity sums its couplings to the others by the heat flux, and we gave that sum's delta function a Gaussian's standard deviation of 0.72 meV, which is four spacings of the lower half of the modes. The modes have Bose–Einstein statistics, and the structure is frozen at every temperature. Anharmonicity, the long free paths of sound waves, any electrons' heat and a film's interfaces are left out.", "known_error": "It usually reads low, and it failed its check on films. For about 55 bulk oxide glasses at room temperature, it gave a median 0.8 of the measured value, and 0.65 to 1.1 for eight in ten. About a quarter of those were measured as diffusivities, which we multiplied by our own heat capacities. For 19 oxide and nitride films the median was 0.8 too, but that range was 0.5 to 1.6, and it predicted the changes between one laboratory's films no better than assuming none. In–Zn and In–Ga–Zn oxides read 0.45 to 0.75, and no oxide of Hf or Zr could be checked. Other temperatures are nearly unchecked, and the cold values can be much lower still, as Si₃N₄'s was at 100 K.", "at_300_k_w_per_m_k": 0.676, "along_x_y_and_z_at_300_k_w_per_m_k": [0.683, 0.696, 0.651], "by_temperature_w_per_m_k": {"100 K": 0.415, "150 K": 0.528, "200 K": 0.6, "250 K": 0.646, "300 K": 0.676, "400 K": 0.711, "500 K": 0.73, "600 K": 0.74}}, "dielectric_response": {"method": "Perturbation theory in r²SCAN+rVV10 by our DFT code, on a shifted 2×2×2 mesh, with the ions' part from the harmonic modes at Γ. One soft mode can dominate that part in a cell.", "known_error": "These weren't themselves checked against measurements. In 356 oxide cells both constants were a median 2% above those of a method in VASP, whose static constant erred by about 25% against measured oxides. That one was 1.6 to 1.8 times too high for five of nine films with much La or Zr, and only 0.4 to 0.6 of the four highest measured constants, those of Nb₂O₅, SrTa₂O₆, LaLuO₃ and a bismuth borate.", "electronic_dielectric_constant": 5.4, "static_dielectric_constant": 26.8, "mean_born_charges_e": {"La": 3.93, "N": -3.42, "O": -2.76, "Zr": 3.72}}, "notes_on_the_results": {"remarks": ["2 of the 6 melts showed Bragg peaks at first, and ended amorphous only when cooled again, faster."]}, "run_times": ["r²SCAN+rVV10 relaxation, perturbation theory with a field and Allen–Feldman sums in our DFT code (101 atoms): 883 s on 16 vCPUs (AMD EPYC)."]}